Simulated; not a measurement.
{"formula": "SrHfPt", "space_group": "P4/nmm", "property": "orbital make-up of the electronic states", "method": {"name": "r²SCAN, with Löwdin's projections of the states", "program": "our DFT code", "known_error": "In our tests on 61 crystals, our DFT code and VASP agreed within 0.05 eV on a centre and 1 point on a share nine times in ten, but another choice of orbitals often changes a share by 10 to 60% of itself, and typically moves a centre by 0.1 eV, or by 0.3 for an early metal's d and 0.7 for a metal's p."}, "notes": ["Our DFT code projects the states on free atoms' orbitals, made orthogonal by Löwdin's method, and our own script averages over energy, so counts and shares are approximate.", "A shell's centre is the mean energy of the middle 80% of its filled states, over all its element's atoms, and its marks are the means around their 10% and 90% points. Its count includes its share of the bonds, so a formally empty shell has one too.", "Energies are from the Fermi level, and states are counted down to −12 eV, or −17 for Hf 5d. A shell may have gaps between its marks, so its centre is a mean and needn't be a level. Weight in a distant band can pull a mark far out, and the centre too.", "Densities of states are of both spins, and are converged to about 5%, except beside narrow peaks and in dips. Those at the Fermi level are averaged over about 0.1 eV, so beside a steep edge they take in its tail.", "The rest of the states lies in shells that aren't named, such as most elements' outer s, or in no orbital, as between the atoms. Most metals' empty p shells aren't projected on, so their neighbours' counts and shares take in part of that weight.", "The empty d shell of Sr is projected on for the shares, and not for the counts.", "The d shell of Sr is wide enough to take in part of the neighbours' states, so its weight at the Fermi level can be too high.", "These states are calculated without spin–orbit coupling, which would split Hf 5d and Pt 5d."], "structure": {"origin_choice": 2, "cell": {"a": 4.691, "c": 7.403}, "sites": [["Sr", "2c", 0.25, 0.25, 0.365], ["Hf", "2a", 0.75, 0.25, 0], ["Pt", "2c", 0.25, 0.25, 0.825]], "relaxed_in": "r²SCAN", "starting_structure": "a calculated one from the Alexandria database"}, "values": {"filled_shells": {"Hf 5d": {"electrons_per_atom": 3.2, "centre_eV": -2.36, "lower_mark_eV": -4.6, "upper_mark_eV": -0.2}, "Pt 5d": {"electrons_per_atom": 8.9, "centre_eV": -3.98, "lower_mark_eV": -4.6, "upper_mark_eV": -3.2}}, "states_at_the_fermi_level_per_eV_per_atom": 0.76, "mean_states_per_eV_per_atom_in_ranges_from_the_fermi_level": {"−1.5 to 0 eV": 0.58, "−0.3 to 0 eV": 1.08, "0 to 0.3 eV": 0.78, "0 to 1.5 eV": 0.55}, "shares_at_the_fermi_level_percent": {"Hf 5d": 43, "Sr 4d": 28, "Pt 5d": 6, "the rest": 23}, "states_at_the_fermi_level_per_eV_per_atom_of_its_element": {"Sr 4d": 0.65, "Hf 5d": 0.98, "Pt 5d": 0.13}}, "ground_state": {"method": "r²SCAN", "program": "our DFT code", "energy_above_hull_meV_per_atom": 24, "magnetic_order": "none"}, "notes_on_the_results": {"notes": ["Within 1.5 eV of the Fermi level the density of states, per eV and atom and averaged over about 0.1 eV, is highest (1.57) at the upper end of that range. Within 1.5 eV of the Fermi level it is lowest (0.16) at +1.05 eV."]}, "run_times": {"this_property": ["Our DFT code, r²SCAN single point with density of states, 2 runs (6 atoms, 320 k-points, 1,764-point k-mesh for the density of states): 38 to 42 s each on 4 vCPUs (AMD EPYC).", "Of these, the runs added for the analysis of the shells (methods run: r²SCAN) used 2.5 vCPU-minutes.", "Of these, the runs added for the analysis of the Fermi level (methods run: r²SCAN) used 2.8 vCPU-minutes.", "A calculation may also rest on runs that weren't added for it."]}}